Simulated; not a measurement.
{"material": "Pd₂Ge on diamond(111)", "family": "contacts to diamond", "design": {"semiconductor": "diamond", "face": "(111)", "contact": "Pd2Ge", "termination": null}, "name": "Pd₂Ge on diamond(111)", "semiconductor": "diamond", "semiconductor_face": "(111)", "contact": "Pd2Ge", "contact_structure": "Fe₂P type", "contact_space_group": "P-62m", "spin": "none, so any magnetic order is left out", "terminating_element": null, "segregated_element": null, "method": "Periodic cells of alternating semiconductor and contact, each with two interfaces and its own orientation of the contact, which takes the strain. The learned potential PET-MAD chose each cell's endings and arrangement. Our DFT code then relaxed all but the semiconductor's middle in r²SCAN (PAW, 480 eV). A barrier joins r²SCAN's Fermi level to the bulk's HSE06 band edges through the electrostatic potential in that middle, with spin–orbit coupling in the valence edge. It and the interface energy are means of the cell's two interfaces. The interface energy is against the bulk semiconductor and the strained contact, whose strain energy is the learned potential's, at the chemical potentials given, which are in the middle of any range that is left free, and against the pure element for any added atoms. That with no reservoir has each cell at the potentials that favour it least, of those that the two crystals allow. A relaxation has settled once its forces are under 0.12 eV/Å and the next step promises under 0.03 eV, or once they are under 0.35 eV/Å and two steps have gained under 0.03 eV.", "check_against_measurements": {"summary": "This method failed its comparison with measurements on such contacts. Against published hole barriers of 38 contacts on bare or terminated diamond, it was 0.62 eV off (root mean square), and 0.31 eV too high on average. The difference between two contacts or terminations was 0.66 eV off, which ties with the 0.67 eV of predicting none. Compounds and interface energies are unchecked. That comparison came before terminated faces were made to keep their order, and a rerun of most of those cases was no better. The calculated gap is 5.30 eV, against a measured 5.47 (as quoted by Baumann and Nemanich, Journal of Applied Physics 83, 2072, 1998). So these values are this method's, and aren't known to be a real contact's.", "properties": {}}, "notes": ["with one cell, the barrier is that of the arrangement found, and another search could give a different one", "every interface is clean and at 0 K; the search lets the outer 3 to 4 Å of each crystal mix, which for a reactive metal can take up most or all of the contact, as that may be only 11 Å thick", "the search is short and can miss the lowest arrangement, and the barriers have no image lowering or band bending", "the k-mesh is shifted to leave out the zone's centre, so states at a band's very edge aren't sampled; a negative barrier means that the Fermi level lies in the band, and its size is rough", "VASP supplied the band edges' small steps from the k-mesh to the true extrema, and the spin–orbit shift"], "electron_barrier_eV": 4.13, "hole_barrier_eV": 1.17, "hse06_band_gap_eV": 5.3, "interface_energy_J_per_m2": 4.01, "interface_energy_with_no_reservoir_J_per_m2": 4.1, "values_are": "means over the cells", "cells_without_a_result": 0, "barrier_standard_error_eV": 0.14, "barrier_standard_error_is": "from the 0.14 eV by which such a contact's cells usually scatter", "chemical_potentials_against_the_elements_eV": {"C": 0.0, "Pd": -0.4, "Ge": -0.8}, "cells": [{"contact_face": "(0001)", "contact_strains_percent": [-0.3, -0.3], "area_angstrom2": 38.4, "formula": "C126Ge14Pd27", "electron_barrier_eV": 4.13, "hole_barrier_eV": 1.17, "interface_energy_J_per_m2": 4.01, "k_mesh": [6, 6, 1], "largest_force_eV_per_angstrom": 0.159, "relaxation_settled": true, "thickest_mixed_layer_angstrom": 0.0, "contact_atoms": 41, "contact_atoms_over_3.6_angstrom_from_the_semiconductors": 31, "structure_from_the_learned_potential": {"lattice_angstrom": [[-1.259, 6.541, 0.0], [-5.035, -4.361, 0.0], [-2.161, -1.012, 35.112]], "species": ["Pd", "Pd", "Ge", "Pd", "Pd", "Pd", "Ge", "Ge", "Pd", "C", "C", "C", "C", "C", "C", "C", "C", "C", "C", "C", "C", "C", "C", "C", "C", "C", "C", "C", "C", "C", "C", "C", "C", "C", "C", "C", "C", "C", "C", "C", "C", "C", "C", "C", "C", "C", "C", "C", "C", "C", "C", "C", "C", "C", "C", "C", "C", "C", "C", "C", "C", "C", "C", "C", "C", "C", "C", "C", "C", "C", "C", "C", "C", "C", "C", "C", "C", "C", "C", "C", "C", "C", "C", "C", "C", "C", "C", "C", "C", "C", "C", "C", "C", "C", "C", "C", "C", "C", "C", "C", "C", "C", "C", "C", "C", "C", "C", "C", "C", "C", "C", "C", "C", "C", "C", "C", "C", "C", "C", "C", "C", "C", "C", "C", "C", "C", "C", "C", "C", "C", "C", "C", "C", "C", "C", "Pd", "Ge", "Ge", "Pd", "Pd", "Pd", "Ge", "Pd", "Pd", "Pd", "Pd", "Pd", "Ge", "Ge", "Ge", "Pd", "Pd", "Pd", "Pd", "Pd", "Pd", "Ge", "Ge", "Ge", "Pd", "Pd", "Pd", "Pd", "Pd", "Pd", "Ge", "Ge"], "cartesian_positions_angstrom": [[-5.258, -1.15, -12.35], [-2.103, -1.186, -12.304], [-4.687, -3.584, -12.246], [-3.669, 2.016, -12.272], [-1.071, 5.282, -10.72], [-1.404, 1.086, -10.655], [-2.529, 3.344, -10.5], [-3.724, 0.252, -10.49], [-3.719, -2.224, -10.206], [-1.253, 5.093, -8.533], [-1.268, 0.743, -8.498], [-2.534, 2.931, -8.467], [-3.779, 0.706, -8.472], [-5.037, 2.943, -8.428], [-5.008, -1.486, -8.425], [-2.57, -1.482, -8.426], [-1.267, -0.729, -8.096], [-5.042, 1.457, -8.06], [-1.253, 3.64, -8.049], [-2.522, 1.456, -8.009], [-5.049, -2.919, -7.973], [-3.783, 3.633, -7.929], [-3.789, -0.731, -7.93], [-1.264, -0.73, -6.439], [-2.523, 1.458, -6.426], [-5.036, 1.458, -6.436], [-1.253, 3.636, -6.43], [-5.041, -2.911, -6.415], [-3.781, -0.716, -6.391], [-3.774, 3.637, -6.392], [-6.297, 2.177, -5.927], [-2.513, 4.364, -5.916], [-5.044, 0.008, -5.913], [-2.514, 0.004, -5.914], [-1.26, 2.18, -5.918], [-3.78, 2.182, -5.91], [-3.782, -2.178, -5.901], [-2.516, 4.366, -4.365], [-1.262, 6.542, -4.372], [-1.26, 2.183, -4.366], [-5.04, 0.006, -4.364], [-3.779, 2.178, -4.361], [-2.512, 0.0, -4.367], [-3.78, -2.181, -4.365], [-5.037, -1.449, -3.85], [-1.262, 5.092, -3.852], [-3.776, 0.725, -3.852], [-5.038, 2.907, -3.849], [-1.259, 0.727, -3.85], [-2.517, 2.91, -3.853], [-2.518, -1.452, -3.851], [-5.036, -1.454, -2.313], [-1.259, 5.088, -2.313], [-3.777, 0.727, -2.313], [-5.036, 2.907, -2.313], [-1.259, 0.727, -2.313], [-2.518, 2.907, -2.313], [-2.518, -1.454, -2.313], [-3.777, -0.727, -1.799], [-5.036, 1.454, -1.799], [-2.518, 1.454, -1.799], [-3.777, 3.634, -1.799], [-5.036, -2.907, -1.799], [-1.259, 3.634, -1.799], [-1.259, -0.727, -1.799], [-3.777, -0.727, -0.257], [-5.036, 1.454, -0.257], [-2.518, 1.454, -0.257], [-3.777, 3.634, -0.257], [-5.036, -2.907, -0.257], [-1.259, 3.634, -0.257], [-1.259, -0.727, -0.257], [-2.518, 0.0, 0.257], [-3.777, 2.18, 0.257], [-1.259, 2.18, 0.257], [-2.518, 4.361, 0.257], [-3.777, -2.18, 0.257], [-5.036, 0.0, 0.257], [-1.259, 6.541, 0.257], [-2.518, 0.0, 1.799], [-3.777, 2.18, 1.799], [-1.259, 2.18, 1.799], [-2.518, 4.361, 1.799], [-3.777, -2.18, 1.799], [-5.036, 0.0, 1.799], [-1.259, 6.541, 1.799], [-1.259, 0.727, 2.313], [-2.518, 2.907, 2.313], [-5.036, -1.454, 2.313], [-1.259, 5.088, 2.313], [-2.518, -1.454, 2.313], [-3.777, 0.727, 2.313], [-5.036, 2.907, 2.313], [-1.257, 0.728, 3.85], [-2.522, 2.906, 3.852], [-5.036, -1.452, 3.849], [-1.258, 5.09, 3.849], [-2.52, -1.451, 3.85], [-3.775, 0.725, 3.856], [-5.041, 2.909, 3.85], [-1.256, 3.633, 4.357], [-3.786, 3.635, 4.359], [-1.259, -0.721, 4.357], [-5.037, -2.902, 4.367], [-2.517, 1.453, 4.362], [-3.777, -0.73, 4.367], [-5.035, 1.453, 4.359], [-1.261, 3.631, 5.897], [-3.782, 3.628, 5.9], [-1.26, -0.722, 5.898], [-5.034, 1.456, 5.909], [-2.516, 1.447, 5.913], [-5.035, -2.908, 5.923], [-3.781, -0.721, 5.926], [-2.522, 4.361, 6.35], [-5.034, -4.363, 6.418], [-3.772, 2.174, 6.414], [-5.045, 0.007, 6.418], [-1.261, 2.179, 6.416], [-2.514, -0.002, 6.425], [-3.778, -2.181, 6.427], [-2.525, 4.363, 7.857], [-3.77, 2.175, 8.001], [-1.258, 2.192, 8.007], [-5.041, 0.004, 8.012], [-1.27, 6.541, 8.023], [-2.506, 0.004, 8.043], [-3.77, -2.186, 8.051], [-2.523, 2.95, 8.401], [-1.306, 5.07, 8.406], [-2.48, -1.469, 8.419], [-1.25, 0.744, 8.499], [-5.048, -1.438, 8.486], [-5.02, 2.882, 8.486], [-3.77, 0.718, 8.497], [-2.604, 4.327, 10.201], [-5.46, -1.228, 10.509], [-4.649, 2.656, 10.517], [-0.866, 0.727, 10.658], [-3.654, 0.449, 10.669], [-3.921, -2.191, 12.257], [-1.983, -0.688, 12.221], [-5.882, 0.766, 12.315], [-2.511, 2.414, 12.306], [-3.639, 0.172, 13.901], [-2.976, 4.396, 14.2], [-0.718, 0.741, 13.883], [-4.549, 2.469, 14.034], [-0.754, 3.229, 14.08], [-2.011, -0.318, 15.781], [-2.492, 2.137, 15.79], [-4.095, -2.107, 15.78], [-5.796, 0.994, 15.762], [-3.702, 0.177, 17.544], [-2.952, 4.403, 17.455], [-0.698, 0.744, 17.64], [-4.551, 2.509, 17.551], [-0.774, 3.224, 17.552], [-2.077, -0.48, 19.309], [-2.603, 2.199, 19.333], [-3.966, -2.122, 19.297], [-5.854, 0.816, 19.322], [-3.674, 0.147, 21.17], [-2.995, 4.443, 21.218], [-0.673, 0.729, 20.899], [-4.516, 2.507, 21.08], [-0.778, 3.234, 21.018]]}, "structure_relaxed_in_r2scan": {"lattice_angstrom": [[-1.259, 6.541, 0.0], [-5.035, -4.361, 0.0], [-1.941, -1.221, 35.052]], "species": ["Pd", "Pd", "Ge", "Pd", "Pd", "Pd", "Ge", "Ge", "Pd", "C", "C", "C", "C", "C", "C", "C", "C", "C", "C", "C", "C", "C", "C", "C", "C", "C", "C", "C", "C", "C", "C", "C", "C", "C", "C", "C", "C", "C", "C", "C", "C", "C", "C", "C", "C", "C", "C", "C", "C", "C", "C", "C", "C", "C", "C", "C", "C", "C", "C", "C", "C", "C", "C", "C", "C", "C", "C", "C", "C", "C", "C", "C", "C", "C", "C", "C", "C", "C", "C", "C", "C", "C", "C", "C", "C", "C", "C", "C", "C", "C", "C", "C", "C", "C", "C", "C", "C", "C", "C", "C", "C", "C", "C", "C", "C", "C", "C", "C", "C", "C", "C", "C", "C", "C", "C", "C", "C", "C", "C", "C", "C", "C", "C", "C", "C", "C", "C", "C", "C", "C", "C", "C", "C", "C", "C", "Pd", "Ge", "Ge", "Pd", "Pd", "Pd", "Ge", "Pd", "Pd", "Pd", "Pd", "Pd", "Ge", "Ge", "Ge", "Pd", "Pd", "Pd", "Pd", "Pd", "Pd", "Ge", "Ge", "Ge", "Pd", "Pd", "Pd", "Pd", "Pd", "Pd", "Ge", "Ge"], "cartesian_positions_angstrom": [[-5.277, -0.954, -12.258], [-2.064, -0.955, -12.322], [-4.818, -3.457, -12.265], [-3.756, 2.25, -12.167], [-1.04, 5.518, -10.633], [-1.431, 1.286, -10.592], [-2.544, 3.588, -10.481], [-3.699, 0.29, -10.517], [-3.707, -2.251, -10.252], [-1.256, 5.099, -8.503], [-1.266, 0.739, -8.48], [-2.518, 2.939, -8.473], [-3.777, 0.707, -8.475], [-5.033, 2.941, -8.44], [-5.01, -1.477, -8.423], [-2.556, -1.477, -8.432], [-1.271, -0.729, -8.079], [-5.034, 1.46, -8.043], [-1.243, 3.64, -8.043], [-2.52, 1.458, -8.015], [-5.044, -2.916, -7.966], [-3.774, 3.634, -7.941], [-3.782, -0.73, -7.946], [-1.266, -0.729, -6.442], [-2.519, 1.456, -6.429], [-5.033, 1.462, -6.434], [-1.247, 3.637, -6.433], [-5.04, -2.914, -6.406], [-3.779, -0.722, -6.4], [-3.773, 3.627, -6.397], [-6.297, 2.176, -5.924], [-2.514, 4.361, -5.925], [-5.035, 0.007, -5.917], [-2.516, -0.0, -5.918], [-1.259, 2.18, -5.917], [-3.776, 2.178, -5.911], [-3.778, -2.181, -5.898], [-2.514, 4.364, -4.371], [-1.261, 6.538, -4.371], [-1.261, 2.184, -4.368], [-5.038, 0.005, -4.367], [-3.777, 2.178, -4.367], [-2.515, 0.002, -4.368], [-3.777, -2.18, -4.364], [-5.035, -1.453, -3.857], [-1.26, 5.089, -3.854], [-3.777, 0.727, -3.854], [-5.036, 2.908, -3.855], [-1.258, 0.729, -3.855], [-2.518, 2.909, -3.857], [-2.516, -1.455, -3.856], [-5.036, -1.454, -2.313], [-1.259, 5.088, -2.313], [-3.777, 0.727, -2.313], [-5.036, 2.907, -2.313], [-1.259, 0.727, -2.313], [-2.518, 2.907, -2.313], [-2.518, -1.454, -2.313], [-3.777, -0.727, -1.799], [-5.036, 1.454, -1.799], [-2.518, 1.454, -1.799], [-3.777, 3.634, -1.799], [-5.036, -2.907, -1.799], [-1.259, 3.634, -1.799], [-1.259, -0.727, -1.799], [-3.777, -0.727, -0.257], [-5.036, 1.454, -0.257], [-2.518, 1.454, -0.257], [-3.777, 3.634, -0.257], [-5.036, -2.907, -0.257], [-1.259, 3.634, -0.257], [-1.259, -0.727, -0.257], [-2.518, 0.0, 0.257], [-3.777, 2.18, 0.257], [-1.259, 2.18, 0.257], [-2.518, 4.361, 0.257], [-3.777, -2.18, 0.257], [-5.036, 0.0, 0.257], [-1.259, 6.541, 0.257], [-2.518, 0.0, 1.799], [-3.777, 2.18, 1.799], [-1.259, 2.18, 1.799], [-2.518, 4.361, 1.799], [-3.777, -2.18, 1.799], [-5.036, 0.0, 1.799], [-1.259, 6.541, 1.799], [-1.259, 0.727, 2.313], [-2.518, 2.907, 2.313], [-5.036, -1.454, 2.313], [-1.259, 5.088, 2.313], [-2.518, -1.454, 2.313], [-3.777, 0.727, 2.313], [-5.036, 2.907, 2.313], [-1.262, 0.727, 3.854], [-2.517, 2.906, 3.857], [-5.037, -1.454, 3.856], [-1.26, 5.089, 3.855], [-2.522, -1.452, 3.854], [-3.779, 0.725, 3.858], [-5.04, 2.908, 3.854], [-1.254, 3.633, 4.362], [-3.784, 3.631, 4.361], [-1.262, -0.723, 4.359], [-5.037, -2.906, 4.371], [-2.52, 1.452, 4.369], [-3.78, -0.729, 4.375], [-5.036, 1.454, 4.369], [-1.258, 3.633, 5.902], [-3.787, 3.632, 5.901], [-1.264, -0.722, 5.894], [-5.04, 1.457, 5.919], [-2.517, 1.454, 5.92], [-5.04, -2.908, 5.93], [-3.777, -0.73, 5.935], [-2.524, 4.361, 6.356], [-5.039, -4.363, 6.424], [-3.776, 2.177, 6.418], [-5.039, 0.008, 6.428], [-1.264, 2.182, 6.431], [-2.515, 0.0, 6.426], [-3.779, -2.183, 6.446], [-2.528, 4.362, 7.867], [-3.77, 2.176, 7.996], [-1.268, 2.191, 8.026], [-5.049, 0.01, 8.03], [-1.265, 6.536, 8.02], [-2.508, 0.004, 8.025], [-3.776, -2.183, 8.072], [-2.528, 2.945, 8.406], [-1.31, 5.074, 8.415], [-2.487, -1.466, 8.434], [-1.252, 0.742, 8.488], [-5.053, -1.439, 8.5], [-5.02, 2.884, 8.494], [-3.772, 0.721, 8.484], [-2.635, 4.364, 10.238], [-5.442, -1.231, 10.531], [-4.46, 2.578, 10.51], [-0.668, 0.663, 10.604], [-3.471, 0.369, 10.606], [-3.716, -2.204, 12.17], [-1.846, -0.581, 12.268], [-5.75, 0.727, 12.24], [-2.288, 2.329, 12.306], [-3.529, 0.18, 13.952], [-2.807, 4.384, 14.15], [-0.5, 0.765, 13.909], [-4.381, 2.481, 14.047], [-0.598, 3.239, 14.094], [-1.841, -0.341, 15.771], [-2.321, 2.138, 15.777], [-3.887, -2.105, 15.774], [-5.669, 0.982, 15.776], [-3.559, 0.192, 17.51], [-2.816, 4.39, 17.475], [-0.538, 0.788, 17.594], [-4.418, 2.519, 17.562], [-0.634, 3.253, 17.495], [-1.918, -0.44, 19.28], [-2.431, 2.182, 19.288], [-3.829, -2.076, 19.287], [-5.708, 0.864, 19.274], [-3.561, 0.198, 21.136], [-2.812, 4.404, 21.121], [-0.526, 0.759, 20.898], [-4.388, 2.516, 21.032], [-0.628, 3.25, 20.976]]}}], "notes_on_the_results": {"notes": ["the search could add or remove atoms at the chemical potentials given, as if from a reservoir, and the interface energy includes what that gained; had the two crystals been their only source, with pure elements left over, the same cells would give 4.10 J/m², or less if those elements reacted in turn"]}, "run_times": ["structure search with the learned potential PET-MAD (167 atoms): 783 s on 16 vCPUs (AMD EPYC).", "r²SCAN relaxation in our DFT code (167 atoms): 222 s on 16 vCPUs (AMD EPYC).", "r²SCAN single point in our DFT code (167 atoms): 940 s on 16 vCPUs (Intel Xeon)."]}